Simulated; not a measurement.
{"formula": "YbIr2", "space_group": "Fd-3m", "property": "altermagnetism and spin splitting", "method": {"name": "r²SCAN", "program": "dft", "known_error": "Its classing of a given order agreed with a second analysis for all 137 antiferromagnets in our tests, so it is as sure as the calculated order and structure."}, "notes": ["The values leave out spin–orbit coupling.", "The remaining notes are on the crystal's structure and ground state.", "r²SCAN binds trivalent Yb too weakly, by about 0.6 eV for each Yb atom beyond its usual error, and divalent YbCl₂ by 0.4, in our tests against measurement. It also puts Yb's filled 4f levels too high, which narrows the gap of a compound of divalent Yb or closes it."], "caution": "The crystal's structure or ground state is in some doubt; see the notes after the results.", "structure": {"origin_choice": 2, "cell": {"a": 7.498}, "sites": [["Yb", "8a", 0.125, 0.125, 0.125], ["Ir", "16d", 0.5, 0.5, 0.5]], "relaxed_in": "r²SCAN", "starting_structure": "a measured one from the Crystallography Open Database"}, "values": {"is_altermagnet": false, "largest_spin_moment_within_a_sphere_μB": 0.43}, "ground_state": {"method": "r²SCAN", "program": "dft", "energy_above_hull_meV_per_atom": 0, "magnetic_order": "antiferromagnetic"}, "notes_on_the_results": {"notes": ["In the calculated order, spins are opposed in 3/4 of the Yb–Yb pairs at 3.25 Å. The real crystal's pattern can be another.", "It isn't an altermagnet, since a translation takes one spin's atoms to the other's, which makes the two spins' bands the same at every k-point. None of the orders that were searched is one.", "The remaining notes are on the crystal's structure and ground state.", "DFT often gives a metal weak moments that the real one lacks, so this one's may not be real.", "Spin–orbit coupling takes the ground state's density of states at the Fermi level from 1.95 to 2.89 per eV per atom. So large a change may come from a sharp peak, and is then unreliable.", "Spin–orbit coupling takes the ground state's largest spin moment from 0.43 to 0.23 μB."]}}